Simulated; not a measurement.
{"material": "amorphous SiO₂/largely crystalline HfO₂ with an oxide layer of 75% Sr and 25% Ca", "family": "dipole layers between amorphous silica and largely crystalline hafnia", "design": {"dopant": "Sr", "codopant": "Ca", "share": 25}, "added_cations_1e14_per_cm2": {"Ca": 1.81, "Sr": 5.44}, "method": "Learned potentials made this structure. NEP89 quenched the two films, and PET-MAD relaxed them, and then, with every mass set to 25 u, melted the middle of the stack at 5000 K, held it at 3200 K for 4.5 ps, cooled it to 1400 K in 9 ps and then to 100 K, and relaxed it. r²SCAN at 500 eV (PAW, Γ point, dipole correction) then relaxed it for up to 12 steps, towards 0.12 eV/Å. Atoms tagged 0 stayed where the potentials put them, and those tagged 2 moved as one body. The undoped stacks' and crystalline oxides' values were calculated beforehand in the DFT code, with the same PAW files. A threshold shift is the vacuum step of a blank, which is the same stack with a layer of HfO₂, less this stack's.", "check_against_measurements": "This method missed its check: for six elements, differences between mean shifts were 0.32 V off, where 0.25 was allowed and predicting no change gives 0.44. That supports a large change's direction, and not its size. The other quantities are unchecked. No measured shift was compared for Ca. Measured with Sr alone, in other stacks: the most negative of five caps of unknown dose (Kirsch et al., Applied Physics Letters, 2008), whose shifts were 0.25 to 0.6 V in size (Sivasubramani et al., VLSI Symposium 2007).", "limits": "There is no silicon channel, gate metal or fixed charge, and the layer was put at the interface by hand. The potentials have no explicit long-range electrostatics. PET-MAD's energies favour large dipoles more than r²SCAN's do, so it probably exaggerates differences between layers. The slab's free faces can set its gap. The melt's height is fixed by an assumed volume for each oxide, which the added thickness mostly repeats.", "note": "This is one small glass. Its step scatters from glass to glass by 0.6 to 1.2 V, depending on the layer, so only the mean of many is a prediction. A state's shares are as the DFT code divides it among the atoms, and another division would give other shares.", "zero_of_the_shifts": "The blank only adds HfO₂ to HfO₂, which should shift nothing, yet its vacuum step lies 0.26 ± 0.05 V from that of the stack with no layer, for an unknown cause. So the zero of these shifts is unsure by about that much, and those from the blank were mostly more negative than the measured ones.", "threshold_shift_of_all_cells_V": {"mean": -1.085, "standard_error": 0.088, "cells": 127, "mean_from_the_stack_with_no_layer": -0.816}, "r2SCAN": {"vacuum_step_hafnia_less_silica_eV": 1.481, "slab_gap_eV": 2.627, "highest_filled_state_shares": {"Si": 0.0, "O": 0.95, "Hf": 0.05, "Ca": 0.0, "Sr": 0.0}, "lowest_empty_state_shares": {"Si": 0.23, "O": 0.69, "Hf": 0.0, "Ca": 0.0, "Sr": 0.09}, "threshold_shift_V": -3.26, "largest_force_left_eV_per_angstrom": 0.047, "dopants": {"Ca": {"effective_coordination_number": 4.83, "oxygen_bond_angstrom": 2.391, "share_of_its_oxygens_on_Si": 0.45, "share_of_its_oxygens_on_Hf": 0.55}, "Sr": {"effective_coordination_number": 5.16, "oxygen_bond_angstrom": 2.511, "share_of_its_oxygens_on_Si": 0.76, "share_of_its_oxygens_on_Hf": 0.38}}, "Si_O_Si_bridges": 41, "oxygens_on_one_Si": 14, "O_O_bonds": 0}, "structure_from_the_learned_potentials": {"cell_angstrom": [10.5, 10.5, 29.0], "elements": "Si O O Si O O O O O O O O O O Si O O O O Si O Si O Si O O O Si O O Si O Si Si O O O O O Si O O Si Si Si Si Si O O O O O O Si Si O O O Si Si Si Si O O O O O O Si Si O O O O O Hf O O Hf Hf O O O Hf Hf O Hf O Hf O O Hf O O O O O O O O O O Hf Hf O Hf O Hf Hf Hf O O Hf O O O O O O O O Hf O O O O O O Hf O O Hf O Hf Hf O Hf O Hf Hf Hf O O O Ca O Sr Sr O Sr O O Sr O Sr O Ca O Sr O", "tags": "0110000011001011011111110101001001100110111010111110011011000011000001101222211212122212221112222212212111211111211122111211212112221111222121221111111111111111", "positions_angstrom": [[5.218, 5.362, 7.985], [9.694, 9.466, 12.277], [8.931, 3.36, 9.359], [4.324, 3.213, 6.096], [1.137, 1.319, 5.912], [6.629, 0.207, 6.114], [0.399, 10.289, 8.066], [4.559, 6.758, 7.426], [0.397, 4.909, 15.56], [9.443, 1.08, 17.14], [2.836, 3.386, 5.454], [2.194, 7.564, 6.642], [0.793, 4.301, 9.58], [7.838, 1.337, 8.231], [1.815, 2.976, 9.44], [4.791, 8.722, 12.891], [4.456, 1.588, 6.225], [1.002, 9.158, 10.081], [9.428, 5.983, 10.014], [8.661, 3.742, 13.969], [5.555, 5.58, 9.522], [4.351, 9.865, 9.41], [3.327, 0.156, 10.348], [6.396, 2.94, 11.907], [0.028, 6.51, 5.493], [0.478, 10.026, 14.583], [10.154, 7.907, 7.647], [8.648, 9.87, 11.153], [5.563, 3.87, 5.22], [4.366, 4.037, 7.518], [8.607, 2.436, 16.646], [4.326, 9.26, 6.273], [7.028, 4.199, 5.922], [9.794, 4.711, 9.125], [8.951, 9.008, 9.714], [3.38, 8.829, 8.638], [7.637, 2.713, 6.13], [5.432, 8.991, 10.205], [7.238, 9.468, 11.833], [1.472, 2.885, 6.19], [1.136, 1.522, 9.952], [6.33, 7.001, 11.458], [5.845, 8.57, 11.753], [0.607, 7.782, 6.324], [0.927, 4.251, 14.199], [0.201, 0.11, 6.444], [0.629, 9.48, 13.067], [5.759, 4.434, 11.833], [10.046, 4.156, 13.249], [8.888, 9.165, 18.118], [1.49, 8.148, 12.976], [1.792, 2.91, 7.782], [9.182, 0.542, 6.133], [5.224, 5.792, 11.156], [8.08, 2.029, 9.663], [9.522, 5.233, 7.543], [6.714, 2.493, 10.369], [1.505, 0.141, 12.214], [10.381, 8.952, 8.879], [7.81, 1.194, 6.63], [5.103, 0.162, 6.666], [3.623, 8.076, 7.212], [3.056, 3.301, 10.326], [8.734, 0.909, 10.671], [5.194, 0.178, 8.274], [0.514, 9.245, 5.609], [6.644, 5.122, 7.217], [0.252, 3.848, 5.717], [9.777, 5.136, 5.956], [1.716, 0.154, 10.605], [3.756, 6.164, 11.537], [8.309, 4.967, 5.234], [5.688, 4.806, 17.745], [5.475, 8.456, 21.955], [5.476, 5.737, 21.771], [1.978, 6.992, 23.353], [1.978, 5.738, 21.771], [3.83, 4.441, 20.13], [8.803, 7.936, 19.676], [5.473, 1.736, 23.344], [10.35, 9.344, 20.164], [3.723, 0.443, 23.709], [7.532, 9.599, 20.221], [7.224, 9.574, 22.241], [0.226, 4.329, 22.259], [1.972, 3.212, 21.962], [5.435, 5.687, 19.509], [7.222, 2.884, 23.779], [8.972, 1.736, 23.347], [8.975, 3.215, 21.966], [7.784, 4.822, 14.742], [2.785, 8.161, 17.727], [1.787, 9.913, 17.798], [7.224, 8.138, 23.775], [1.968, 0.488, 21.758], [8.979, 5.743, 21.777], [8.972, 0.49, 21.758], [1.977, 8.458, 21.955], [3.281, 1.777, 18.591], [0.223, 2.883, 23.78], [5.473, 0.486, 21.757], [4.766, 8.61, 17.779], [3.725, 4.326, 22.251], [5.581, 9.213, 19.507], [9.044, 2.527, 15.029], [9.154, 0.496, 19.353], [3.727, 8.14, 23.774], [0.059, 5.936, 17.22], [6.31, 9.188, 16.503], [9.835, 9.527, 16.261], [8.066, 9.646, 15.484], [2.908, 7.913, 15.837], [5.476, 6.99, 23.354], [8.099, 2.189, 19.358], [3.697, 6.781, 19.166], [7.114, 4.552, 20.146], [7.222, 0.442, 23.714], [3.728, 5.695, 23.726], [7.014, 2.392, 16.567], [0.267, 4.436, 20.181], [9.293, 3.729, 17.449], [3.726, 9.575, 22.237], [1.214, 7.058, 18.563], [6.306, 10.5, 18.19], [7.226, 5.695, 23.731], [3.679, 9.653, 20.1], [8.976, 8.461, 21.963], [9.095, 6.119, 18.697], [8.923, 4.044, 19.462], [5.476, 3.211, 21.96], [0.233, 5.696, 23.734], [1.972, 1.736, 23.346], [4.692, 5.036, 14.638], [6.147, 5.349, 15.822], [2.174, 0.518, 19.478], [1.617, 4.67, 17.879], [0.227, 9.577, 22.239], [0.22, 0.442, 23.714], [8.978, 6.993, 23.359], [2.123, 5.456, 19.591], [7.225, 4.329, 22.256], [0.391, 1.447, 19.386], [3.723, 2.884, 23.775], [0.23, 8.139, 23.773], [3.411, 6.759, 13.957], [10.294, 7.644, 16.273], [3.48, 3.439, 12.797], [1.231, 6.309, 11.365], [6.294, 7.271, 15.901], [6.993, 0.975, 14.268], [1.873, 5.209, 13.313], [6.65, 7.394, 19.488], [1.362, 2.543, 16.969], [5.288, 10.316, 15.378], [3.238, 9.919, 14.412], [5.421, 1.947, 12.66], [5.679, 2.239, 18.411], [1.721, 2.877, 14.496], [7.59, 7.045, 9.16], [7.788, 3.0, 12.771]]}, "structure_after_r2SCAN": {"cell_angstrom": [10.5, 10.5, 29.0], "elements": "Si O O Si O O O O O O O O O O Si O O O O Si O Si O Si O O O Si O O Si O Si Si O O O O O Si O O Si Si Si Si Si O O O O O O Si Si O O O Si Si Si Si O O O O O O Si Si O O O O O Hf O O Hf Hf O O O Hf Hf O Hf O Hf O O Hf O O O O O O O O O O Hf Hf O Hf O Hf Hf Hf O O Hf O O O O O O O O Hf O O O O O O Hf O O Hf O Hf Hf O Hf O Hf Hf Hf O O O Ca O Sr Sr O Sr O O Sr O Sr O Ca O Sr O", "tags": "0110000011001011011111110101001001100110111010111110011011000011000001101222211212122212221112222212212111211111211122111211212112221111222121221111111111111111", "positions_angstrom": [[5.218, 5.362, 7.985], [9.723, 9.437, 12.238], [8.997, 3.335, 9.327], [4.324, 3.213, 6.096], [1.137, 1.319, 5.912], [6.629, 0.207, 6.114], [0.399, 10.289, 8.066], [4.559, 6.758, 7.426], [0.36, 4.814, 15.433], [9.464, 1.02, 16.982], [2.836, 3.386, 5.454], [2.194, 7.564, 6.642], [0.829, 4.332, 9.561], [7.838, 1.337, 8.231], [1.84, 2.997, 9.436], [4.785, 8.725, 12.859], [4.456, 1.588, 6.225], [1.012, 9.175, 10.059], [9.43, 5.982, 10.005], [8.768, 3.717, 13.832], [5.582, 5.593, 9.505], [4.358, 9.862, 9.412], [3.337, 0.172, 10.329], [6.462, 2.95, 11.854], [0.028, 6.51, 5.493], [0.526, 10.041, 14.523], [10.154, 7.907, 7.647], [8.665, 9.875, 11.145], [5.563, 3.87, 5.22], [4.366, 4.037, 7.518], [8.673, 2.399, 16.508], [4.326, 9.26, 6.273], [7.028, 4.199, 5.922], [9.818, 4.712, 9.129], [8.952, 9.01, 9.698], [3.38, 8.829, 8.638], [7.637, 2.713, 6.13], [5.45, 8.99, 10.186], [7.246, 9.496, 11.809], [1.472, 2.885, 6.19], [1.159, 1.545, 9.926], [6.368, 7.023, 11.43], [5.859, 8.584, 11.745], [0.607, 7.782, 6.324], [0.987, 4.204, 14.107], [0.201, 0.11, 6.444], [0.667, 9.485, 13.021], [5.854, 4.454, 11.791], [10.152, 4.114, 13.085], [8.937, 9.087, 17.965], [1.54, 8.167, 12.908], [1.792, 2.91, 7.782], [9.182, 0.542, 6.133], [5.273, 5.801, 11.147], [8.118, 2.03, 9.653], [9.522, 5.233, 7.543], [6.74, 2.512, 10.304], [1.502, 0.17, 12.176], [10.381, 8.952, 8.879], [7.81, 1.194, 6.63], [5.103, 0.162, 6.666], [3.623, 8.076, 7.212], [3.11, 3.326, 10.274], [8.778, 0.906, 10.645], [5.194, 0.178, 8.274], [0.514, 9.245, 5.609], [6.644, 5.122, 7.217], [0.252, 3.848, 5.717], [9.777, 5.136, 5.956], [1.727, 0.174, 10.583], [3.8, 6.159, 11.51], [8.309, 4.967, 5.234], [5.756, 4.771, 17.574], [5.537, 8.416, 21.77], [5.538, 5.698, 21.586], [2.04, 6.952, 23.167], [2.039, 5.698, 21.586], [3.901, 4.378, 19.937], [8.848, 7.872, 19.541], [5.535, 1.696, 23.159], [10.412, 9.306, 19.979], [3.785, 0.404, 23.524], [7.6, 9.558, 20.04], [7.286, 9.534, 22.056], [0.287, 4.289, 22.073], [2.034, 3.172, 21.777], [5.499, 5.639, 19.35], [7.283, 2.844, 23.593], [9.034, 1.697, 23.161], [9.036, 3.175, 21.78], [7.864, 4.809, 14.554], [2.845, 8.146, 17.668], [1.828, 9.893, 17.626], [7.286, 8.098, 23.589], [2.03, 0.448, 21.572], [9.04, 5.703, 21.592], [9.033, 0.45, 21.572], [2.038, 8.419, 21.769], [3.328, 1.728, 18.424], [0.284, 2.843, 23.595], [5.535, 0.446, 21.571], [4.85, 8.526, 17.627], [3.786, 4.286, 22.066], [5.647, 9.167, 19.344], [9.125, 2.5, 14.889], [9.192, 0.444, 19.196], [3.788, 8.1, 23.588], [0.117, 5.896, 17.091], [6.353, 9.125, 16.342], [9.855, 9.442, 16.149], [8.11, 9.568, 15.32], [2.913, 7.89, 15.773], [5.537, 6.95, 23.168], [8.138, 2.137, 19.182], [3.761, 6.744, 19.053], [7.161, 4.499, 19.963], [7.283, 0.402, 23.528], [3.79, 5.655, 23.54], [7.077, 2.388, 16.394], [0.342, 4.4, 19.987], [9.356, 3.67, 17.32], [3.787, 9.535, 22.052], [1.262, 7.022, 18.424], [6.377, 10.446, 18.01], [7.288, 5.655, 23.546], [3.718, 9.594, 19.888], [9.038, 8.421, 21.778], [9.138, 6.06, 18.534], [8.98, 3.992, 19.325], [5.537, 3.171, 21.774], [0.295, 5.656, 23.549], [2.033, 1.696, 23.16], [4.752, 4.928, 14.518], [6.225, 5.281, 15.669], [2.212, 0.49, 19.326], [1.721, 4.66, 17.676], [0.288, 9.537, 22.054], [0.282, 0.402, 23.529], [9.04, 6.954, 23.174], [2.201, 5.401, 19.425], [7.286, 4.289, 22.071], [0.433, 1.418, 19.214], [3.784, 2.844, 23.589], [0.291, 8.1, 23.588], [3.52, 6.75, 13.955], [10.287, 7.558, 16.081], [3.566, 3.436, 12.785], [1.245, 6.3, 11.41], [6.261, 7.208, 15.672], [7.058, 0.976, 14.204], [1.963, 5.205, 13.304], [6.72, 7.347, 19.325], [1.4, 2.501, 16.868], [5.342, 10.3, 15.259], [3.209, 9.948, 14.489], [5.49, 1.957, 12.6], [5.763, 2.207, 18.282], [1.785, 2.826, 14.38], [7.597, 7.057, 9.155], [7.893, 2.973, 12.633]]}, "run_times": ["melt and quench of 2 cells with the learned potential PET-MAD, 64 runs (160 atoms): 2,532 to 5,174 s each on 4 vCPUs (AMD EPYC, Intel Xeon).", "r²SCAN relaxation, 127 runs (160 atoms): 103 to 1,049 s each on 16 vCPUs (AMD EPYC, Intel Xeon).", "HSE06 single point, 4 runs (160 atoms): 415 to 643 s each on 16 vCPUs (AMD EPYC)."]}